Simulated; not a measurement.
{"formula": "NbNiRhPt", "space_group": "I-4m2", "property": "Bader charges", "method": {"name": "r²SCAN, with Bader's analysis of the density", "program": "our DFT code", "known_error": "In our tests on over 100 crystals, our DFT code's and VASP's mean charges of an element differed by 0.01 e in the median, and by about 0.3 e at most, in perchlorates, where our DFT code's match a calculation with all the electrons."}, "notes": ["A Bader charge is not an oxidation state: in a salt it's usually smaller, and in an alloy it also counts how the atoms share the space.", "Our own script averages the atoms' charges, and gives any maximum of the density on a bond between two like atoms of a non-metal or metalloid to those atoms.", "Electrons between the atoms, as in an electride, count as an atom's unless the density has a maximum there.", "The values leave out spin–orbit coupling."], "structure": {"cell": {"a": 3.861, "c": 7.618}, "sites": [["Nb", "2a", 0, 0, 0], ["Ni", "2b", 0, 0, 0.5], ["Rh", "2c", 0, 0.5, 0.25], ["Pt", "2d", 0, 0.5, 0.75]], "relaxed_in": "r²SCAN", "starting_structure": "a calculated one from the Alexandria database"}, "values": {"mean_charges_e": {"Nb": 1.53, "Ni": -0.07, "Rh": -0.5, "Pt": -0.96}, "mean_basin_volumes_Å3": {"Nb": 12.0, "Ni": 11.5, "Rh": 15.5, "Pt": 17.9}}, "ground_state": {"method": "r²SCAN", "program": "our DFT code", "energy_above_hull_meV_per_atom": 27, "magnetic_order": "none"}, "run_times": {"this_property": ["Our DFT code, r²SCAN single point with Bader charges (4 atoms, 3,456 k-points): 33 s on 4 vCPUs (AMD EPYC)."]}}